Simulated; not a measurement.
{"formula": "YPO4", "space_group": "I4_1/amd", "property": "point defect", "of": {"defect": "O vacancy"}, "method": {"name": "DD-RSH-CAM supercell at one k-point, with the atoms held where r²SCAN left them after a search in PBEsol, and corrected for its size", "program": "VASP 6.6.1, with our DFT code for the band gap and the permittivities, and pydefect 0.10.1 for the correction", "known_error": "Seven anion vacancies' levels were 0.2 eV from measured ones on average."}, "notes": ["Charges from +2 to −4 were calculated, in a supercell of 72 atoms whose images lie 9.8 Å apart. There, at one mean-value k-point, away from Γ, VASP relaxed 15 defect structures with PBEsol, and then, with r²SCAN, the best at each charge that the defect held. A relaxation stops, often at its first step in the second functional, once it is predicted to gain under 4 meV more in the first or 8 meV in the second, and that gain is counted. One that runs out of steps may have up to 50 meV left. The size correction (after Kumagai and Oba) uses a static permittivity of 8.2 to 9.3 by axis.", "A charge more negative than −2 would be unusual for this defect, and isn't counted.", "Only the nearest neighbours are listed, so longer bonds may be left out.", "In our tests on nine oxides of Zn, Cd or main-group metals, DD-RSH-CAM's gap was always wider than the measured one, by 0.7 eV on average. So this gap may be too wide, and levels may lie nearer one edge or both than is given.", "The remaining notes are on the crystal's structure and ground state.", "The gap in r²SCAN is typically 20 to 30% too narrow, by our tests."], "caution": "Some of these results are doubtful; see the notes after them.", "values": {"host_band_gap_eV": 10.04, "stable_charges": [2, 0, -1], "further_charges_may_be_stable": true, "transition_levels": [{"charges": "+2/0", "above_valence_band_eV": 4.54, "below_conduction_band_eV": 5.5}, {"charges": "0/-1", "above_valence_band_eV": 8.47, "below_conduction_band_eV": 1.57}]}, "structure": {"origin_choice": 2, "cell": {"a": 6.904, "c": 6.026}, "sites": [["Y", "4a", 0, 0.75, 0.125], ["P", "4b", 0, 0.25, 0.375], ["O", "16h", 0, 0.0754, 0.2157]], "relaxed_in": "r²SCAN", "starting_structure": "a measured one from the Crystallography Open Database"}, "ground_state": {"method": "r²SCAN", "program": "our DFT code", "energy_above_hull_meV_per_atom": 0, "magnetic_order": "none"}, "notes_on_the_results": {"notes": ["VASP then ran DD-RSH-CAM on seven of the defect's structures and on the perfect cell, with the atoms held. Those are the states that were stable in r²SCAN or might become so, and the hybrid hasn't tested any other charge. The valence-band top is the perfect cell's highest level, moved by r²SCAN's step from its k-point to the true top, and the gap of 10.0 eV is DD-RSH-CAM's by our DFT code. DD-RSH-CAM's share of exact exchange falls from 100% at short range to 32% at long range, which is the inverse of the crystal's electronic permittivity, and is half way between at 0.3 Å.", "The study in r²SCAN has these doubts. At a charge of −3, but for the move of the conduction-band bottom to HSE06's, electrons are bound hardly more deeply than in the perfect crystal, if at all, and may lie on the host. So that charge isn't counted. Whether a charge more negative than −1 is stable isn't known, since that turns on an energy that this method can't give. The hybrid ran only on its structures, so a level beside a charge of −3 isn't settled here either.", "As the Fermi level rises through the gap, the defect's charge seems to go from +2 to 0, then −1, then −3, then −4. (+2/0) lies 4.54 eV above the valence-band top and 5.50 eV below the conduction-band bottom. It takes more than one electron at once (negative U), and there the charge +1 lies 0.39 eV higher. (0/−1) lies 8.47 eV above the valence-band top and 1.57 eV below the conduction-band bottom. (−1/−3) isn't settled, and came out 8.65 eV above the valence-band top and 1.39 eV below the conduction-band bottom. It takes more than one electron at once, but there the charge −2 lies 0.03 eV higher, so near that a negative U isn't shown. (−3/−4) isn't settled, and came out 9.04 eV above the valence-band top and 1.00 eV below the conduction-band bottom.", "Counting from the valence-band top, the study from r²SCAN's energies, in HSE06's gap of 7.8 eV, has (+2/0) at 2.81 eV; (0/−1) at 6.86 eV; (−1/−3) at 6.92 eV; (−3/−4) at 7.77 eV. That puts (+2/0) 5.02 eV, (0/−1) 0.96 eV, (−1/−3) 0.90 eV and (−3/−4) 0.06 eV below HSE06's conduction-band bottom. Not all of that study's levels are settled.", "At a charge of +2, one P atom nearby moves 1.0 Å away from the site, and then has 4 O at 1.50 to 1.69 Å. At a charge of 0, its nearest P (at first 1.54 Å away) moves about 0.15 Å inwards. At a charge of −1, with one unpaired electron and 78% of the atoms' spin on two Y, its nearest P (at first 1.54 Å away) moves about 0.15 Å inwards. At a charge of −3, with one unpaired electron and 54% of the atoms' spin on one Y, one P atom nearby moves 1.1 Å, and then has 2 O at 1.69 Å. At a charge of −4, one P atom nearby moves 1.0 Å towards the site, and then has 1 O at 1.72 Å.", "At a charge of −4, DD-RSH-CAM leaves a force of 1.4 eV/Å, net of any in the perfect cell, on an atom, so that state might gain up to some tenths of an eV by relaxing.", "At a charge of −3 or −4 the defect has more electrons than its kind usually holds. The extra electrons may be trapped on the host's atoms beside it, and no run shows whether they would be lower if trapped far away.", "The remaining notes are on the crystal's structure and ground state.", "Learned potentials relaxed some other structures of this formula and put them higher, and DFT didn't calculate them, so one may still be lower."]}, "run_times": {"this_property": ["Our DFT code, r²SCAN DFPT permittivity and Born charges with their ground state (12 atoms, 4×4×4 k-mesh, further k-points of its own for the field's response): 10 s on 4 vCPUs (Intel Xeon).", "Our DFT code, RPA@r²SCAN dielectric matrix at one q-point with its ground state (12 atoms, 4 k-points, 1,289 empty bands, 150 eV screening cutoff): 20 s on 16 vCPUs (Intel Xeon).", "Our DFT code, DD-RSH-CAM single point (12 atoms, 32 k-points): 20 s on 16 vCPUs (Intel Xeon).", "Our DFT code, DD-RSH-CAM's screened stand-in single point with band energies (12 atoms, 32 k-points, bands at 3 k-points): 36 s on 16 vCPUs (Intel Xeon).", "Our DFT code, r²SCAN single point (12 atoms, 4×4×4 k-mesh): 6 s on 4 vCPUs (AMD EPYC).", "Our DFT code, HSE06 single point with band energies (12 atoms, 32 k-points, bands at 3 k-points): 19 s on 16 vCPUs (AMD EPYC).", "Our DFT code, r²SCAN single point with band energies (12 atoms, 5×5×5 k-mesh, bands at 4 k-points): 7 s on 4 vCPUs (AMD EPYC).", "Our DFT code, r²SCAN DFPT Γ-point phonons, permittivity and Born charges with their ground state (12 atoms, 4×4×4 k-mesh, further k-points of its own for the field's response): 24 s on 16 vCPUs (Intel Xeon).", "pydefect, finite-size charge corrections, 25 runs: 2 to 3 s each on 4 vCPUs, summing to 55 s.", "Its runs, timed or not, include those on the perfect crystal, and the semilocal search for the defect's structures."]}}